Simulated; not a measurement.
{"material": "amorphous SiO₂/largely crystalline HfO₂ with an oxide layer of Ce", "family": "dipole layers between amorphous silica and largely crystalline hafnia", "design": {"dopant": "Ce", "codopant": null, "share": 50}, "added_cations_1e14_per_cm2": {"Ce": 7.26}, "method": "Learned potentials made this structure. NEP89 quenched the two films, and PET-MAD relaxed them, and then, with every mass set to 25 u, melted the middle of the stack at 5000 K, held it at 3200 K for 4.5 ps, cooled it to 1400 K in 9 ps and then to 100 K, and relaxed it. r²SCAN at 500 eV (PAW, Γ point, dipole correction) then relaxed it for up to 12 steps, towards 0.12 eV/Å. Atoms tagged 0 stayed where the potentials put them, and those tagged 2 moved as one body. The undoped stacks' and crystalline oxides' values were calculated beforehand in the DFT code, with the same PAW files. A threshold shift is the vacuum step of a blank, which is the same stack with a layer of HfO₂, less this stack's.", "check_against_measurements": "This method missed its check: for six elements, differences between mean shifts were 0.32 V off, where 0.25 was allowed and predicting no change gives 0.44. That supports a large change's direction, and not its size. The other quantities are unchecked. No measured shift was compared for Ce.", "limits": "There is no silicon channel, gate metal or fixed charge, and the layer was put at the interface by hand. The potentials have no explicit long-range electrostatics. PET-MAD's energies favour large dipoles more than r²SCAN's do, so it probably exaggerates differences between layers. The slab's free faces can set its gap. The melt's height is fixed by an assumed volume for each oxide, which the added thickness mostly repeats.", "note": "This is one small glass. Its step scatters from glass to glass by 0.6 to 1.2 V, depending on the layer, so only the mean of many is a prediction. A state's shares are as the DFT code divides it among the atoms, and another division would give other shares.", "zero_of_the_shifts": "The blank only adds HfO₂ to HfO₂, which should shift nothing, yet its vacuum step lies 0.26 ± 0.05 V from that of the stack with no layer, for an unknown cause. So the zero of these shifts is unsure by about that much, and those from the blank were mostly more negative than the measured ones.", "threshold_shift_of_all_cells_V": {"mean": -0.481, "standard_error": 0.057, "cells": 124, "mean_from_the_stack_with_no_layer": -0.22}, "r2SCAN": {"vacuum_step_hafnia_less_silica_eV": -0.403, "slab_gap_eV": 0.944, "highest_filled_state_shares": {"O": 0.95, "Si": 0.0, "Hf": 0.04, "Ce": 0.01}, "lowest_empty_state_shares": {"O": 0.04, "Si": 0.0, "Hf": 0.0, "Ce": 0.96}, "threshold_shift_V": -1.216, "largest_force_left_eV_per_angstrom": 0.118, "dopants": {"Ce": {"effective_coordination_number": 4.58, "oxygen_bond_angstrom": 2.213, "share_of_its_oxygens_on_Si": 0.25, "share_of_its_oxygens_on_Hf": 0.81}}, "Si_O_Si_bridges": 42, "oxygens_on_one_Si": 12, "O_O_bonds": 0}, "structure_from_the_learned_potentials": {"cell_angstrom": [10.5, 10.5, 30.0], "elements": "O O O O O O Si Si O Si Si O Si Si O O O Si O O O O O Si O Si O O O O O O Si O O Si Si Si O Si O O O O Si O O O Si O O Si Si Si O Si O O O Si O Si O O O Si O O O Si O O O Hf O Hf O O Hf O O O O O Hf Hf O O O O O O Hf O Hf O O O O Hf O O O O O O Hf Hf Hf Hf O O Hf O O O Hf Hf O O O Hf O O O Hf Hf Hf O Hf O O O Hf Hf O O Hf O O O O O Hf O O O O Ce O Ce O O O O O O Ce Ce O Ce O Ce O O Ce Ce O", "tags": "010010110101110000001111100001100101110110010101000011100010001111111111211221122212122212112112111122211112121122222122212122222121121112112111111111111111111111111111", "positions_angstrom": [[6.141, 8.973, 7.553], [10.37, 4.584, 12.171], [9.391, 1.949, 9.313], [10.166, 5.298, 6.507], [2.864, 8.724, 11.548], [6.963, 2.756, 8.665], [8.323, 3.216, 9.462], [6.876, 2.289, 18.148], [1.742, 6.793, 5.735], [4.223, 8.684, 10.693], [8.683, 5.002, 7.113], [8.153, 8.272, 11.811], [7.219, 6.983, 12.291], [0.203, 8.987, 14.221], [5.403, 3.307, 6.707], [3.148, 7.397, 7.911], [1.824, 9.548, 8.236], [3.17, 6.574, 6.507], [3.683, 3.306, 8.685], [4.172, 9.455, 9.302], [5.254, 9.544, 11.557], [8.082, 6.142, 13.319], [0.904, 7.755, 10.14], [3.365, 3.579, 10.225], [4.502, 7.128, 10.397], [0.199, 6.823, 6.257], [8.494, 9.266, 6.829], [4.538, 7.1, 5.778], [6.724, 8.22, 5.257], [3.2, 2.162, 10.994], [2.252, 3.752, 12.82], [7.877, 6.436, 6.891], [0.592, 8.653, 8.823], [1.943, 4.39, 10.35], [10.077, 9.801, 9.306], [9.034, 0.415, 9.755], [1.54, 7.826, 11.627], [4.107, 0.777, 14.572], [7.638, 0.006, 9.067], [5.666, 9.27, 13.094], [9.361, 5.12, 16.268], [3.407, 5.007, 6.758], [8.854, 4.558, 8.686], [1.805, 6.323, 12.187], [5.357, 8.448, 6.196], [5.978, 7.674, 13.138], [4.016, 9.436, 6.538], [0.758, 1.7, 12.109], [8.147, 7.855, 6.047], [7.968, 3.675, 6.427], [6.979, 1.038, 6.72], [7.304, 10.127, 7.54], [2.27, 2.144, 12.326], [5.33, 5.764, 10.196], [9.377, 9.863, 13.789], [4.506, 4.257, 7.674], [0.11, 7.644, 7.659], [5.345, 5.358, 8.587], [4.564, 9.746, 14.179], [3.329, 9.028, 7.986], [9.567, 7.525, 5.279], [6.842, 2.643, 7.055], [8.098, 3.331, 11.035], [10.372, 7.61, 15.024], [3.319, 0.74, 15.987], [8.373, 9.708, 12.534], [4.543, 4.508, 10.874], [7.44, 2.578, 16.61], [6.715, 6.107, 10.993], [1.423, 4.797, 11.83], [1.72, 5.468, 18.815], [8.805, 0.329, 11.396], [10.316, 3.625, 24.741], [8.595, 9.899, 17.629], [10.309, 5.241, 21.072], [10.314, 10.316, 23.215], [5.064, 9.197, 22.928], [6.954, 4.97, 21.122], [1.581, 9.717, 19.978], [5.064, 6.475, 22.729], [5.065, 3.946, 22.919], [6.812, 3.626, 24.738], [5.462, 1.515, 18.289], [8.564, 9.201, 22.922], [8.594, 0.765, 20.654], [6.814, 5.064, 23.209], [10.317, 6.432, 24.68], [10.312, 1.182, 24.692], [8.504, 7.898, 17.138], [1.563, 9.196, 22.924], [6.786, 7.503, 20.127], [4.876, 5.688, 19.008], [1.563, 7.723, 24.312], [3.376, 5.232, 21.12], [6.279, 3.471, 15.095], [8.565, 3.951, 22.926], [6.995, 10.175, 13.242], [4.798, 7.433, 17.133], [1.221, 1.109, 19.116], [1.296, 0.284, 16.897], [5.072, 1.225, 22.731], [8.564, 6.478, 22.726], [3.311, 8.872, 24.743], [4.459, 4.208, 14.731], [2.773, 7.898, 20.216], [3.329, 3.916, 17.447], [5.021, 0.962, 20.408], [1.564, 2.477, 24.317], [8.769, 7.577, 20.58], [5.064, 7.725, 24.315], [6.342, 2.438, 20.658], [6.963, 3.85, 18.745], [10.316, 5.062, 23.209], [3.315, 6.429, 24.684], [1.569, 6.473, 22.726], [10.312, 8.873, 24.739], [3.314, 10.31, 23.214], [5.222, 4.132, 20.355], [6.813, 6.432, 24.683], [6.814, 8.874, 24.741], [8.565, 1.23, 22.731], [1.6, 6.285, 20.637], [1.566, 3.944, 22.922], [0.289, 7.839, 20.171], [3.315, 3.623, 24.74], [3.315, 5.062, 23.21], [8.563, 7.728, 24.311], [5.066, 2.478, 24.313], [3.317, 1.181, 24.684], [8.724, 4.204, 20.076], [1.56, 1.224, 22.734], [9.692, 0.847, 16.604], [3.759, 2.653, 20.13], [6.814, 10.316, 23.216], [9.659, 2.925, 16.571], [10.368, 10.339, 21.116], [6.759, 10.449, 21.191], [8.565, 2.478, 24.318], [1.98, 5.455, 15.805], [8.796, 6.185, 19.16], [6.819, 1.183, 24.692], [3.255, 10.362, 21.073], [1.986, 7.525, 17.302], [3.288, 5.996, 17.457], [8.027, 1.244, 18.706], [9.465, 2.54, 20.67], [2.704, 9.915, 18.178], [7.866, 3.436, 13.918], [0.048, 7.084, 17.437], [5.408, 1.686, 14.719], [2.623, 3.568, 15.362], [9.934, 3.665, 18.405], [3.034, 1.387, 13.514], [6.732, 9.865, 16.847], [1.211, 2.399, 16.838], [0.164, 9.358, 17.903], [10.45, 3.288, 14.673], [1.783, 3.082, 19.013], [4.865, 7.833, 20.663], [1.169, 9.891, 15.098], [9.31, 2.559, 12.659], [5.117, 9.586, 19.389], [6.785, 6.373, 17.737], [0.644, 8.562, 12.712], [8.557, 9.345, 19.596], [9.828, 5.52, 14.334], [4.747, 9.736, 17.29], [6.454, 5.177, 16.204]]}, "structure_after_r2SCAN": {"cell_angstrom": [10.5, 10.5, 30.0], "elements": "O O O O O O Si Si O Si Si O Si Si O O O Si O O O O O Si O Si O O O O O O Si O O Si Si Si O Si O O O O Si O O O Si O O Si Si Si O Si O O O Si O Si O O O Si O O O Si O O O Hf O Hf O O Hf O O O O O Hf Hf O O O O O O Hf O Hf O O O O Hf O O O O O O Hf Hf Hf Hf O O Hf O O O Hf Hf O O O Hf O O O Hf Hf Hf O Hf O O O Hf Hf O O Hf O O O O O Hf O O O O Ce O Ce O O O O O O Ce Ce O Ce O Ce O O Ce Ce O", "tags": "010010110101110000001111100001100101110110010101000011100010001111111111211221122212122212112112111122211112121122222122212122222121121112112111111111111111111111111111", "positions_angstrom": [[6.141, 8.973, 7.553], [10.395, 4.597, 12.209], [9.391, 1.949, 9.313], [10.166, 5.298, 6.507], [2.824, 8.759, 11.54], [6.963, 2.756, 8.665], [8.326, 3.215, 9.462], [6.838, 2.265, 18.216], [1.742, 6.793, 5.735], [4.193, 8.687, 10.699], [8.683, 5.002, 7.113], [8.152, 8.266, 11.804], [7.222, 6.974, 12.288], [0.167, 8.935, 14.253], [5.403, 3.307, 6.707], [3.148, 7.397, 7.911], [1.824, 9.548, 8.236], [3.17, 6.574, 6.507], [3.683, 3.306, 8.685], [4.172, 9.455, 9.302], [5.232, 9.524, 11.576], [8.085, 6.095, 13.285], [0.889, 7.754, 10.146], [3.369, 3.556, 10.231], [4.456, 7.126, 10.404], [0.199, 6.823, 6.257], [8.494, 9.266, 6.829], [4.538, 7.1, 5.778], [6.724, 8.22, 5.257], [3.22, 2.148, 11.017], [2.258, 3.733, 12.85], [7.877, 6.436, 6.891], [0.592, 8.653, 8.823], [1.929, 4.334, 10.367], [10.077, 9.801, 9.306], [9.035, 0.416, 9.759], [1.54, 7.804, 11.631], [4.073, 0.734, 14.626], [7.638, 0.006, 9.067], [5.66, 9.256, 13.108], [9.321, 5.084, 16.311], [3.407, 5.007, 6.758], [8.854, 4.558, 8.686], [1.892, 6.301, 12.142], [5.357, 8.448, 6.196], [5.997, 7.665, 13.158], [4.016, 9.436, 6.538], [0.77, 1.685, 12.145], [8.147, 7.855, 6.047], [7.968, 3.675, 6.427], [6.979, 1.038, 6.72], [7.304, 10.127, 7.54], [2.287, 2.128, 12.348], [5.305, 5.773, 10.198], [9.376, 9.833, 13.774], [4.506, 4.257, 7.674], [0.11, 7.644, 7.659], [5.345, 5.358, 8.587], [4.554, 9.719, 14.2], [3.329, 9.028, 7.986], [9.567, 7.525, 5.279], [6.842, 2.643, 7.055], [8.112, 3.345, 11.036], [10.291, 7.586, 15.083], [3.243, 0.678, 16.015], [8.363, 9.701, 12.527], [4.533, 4.507, 10.873], [7.412, 2.561, 16.68], [6.692, 6.129, 10.981], [1.448, 4.781, 11.849], [1.684, 5.428, 18.899], [8.799, 0.33, 11.398], [10.262, 3.624, 24.818], [8.534, 9.873, 17.68], [10.27, 5.219, 21.139], [10.26, 10.315, 23.293], [5.011, 9.196, 23.006], [6.89, 4.967, 21.187], [1.535, 9.706, 20.064], [5.01, 6.474, 22.806], [5.011, 3.945, 22.996], [6.759, 3.625, 24.816], [5.418, 1.491, 18.35], [8.51, 9.2, 23.0], [8.544, 0.746, 20.729], [6.761, 5.063, 23.286], [10.263, 6.431, 24.758], [10.258, 1.181, 24.77], [8.446, 7.84, 17.217], [1.51, 9.195, 23.001], [6.749, 7.489, 20.208], [4.828, 5.653, 19.079], [1.51, 7.722, 24.39], [3.326, 5.219, 21.192], [6.26, 3.438, 15.145], [8.512, 3.95, 23.004], [6.987, 10.17, 13.239], [4.763, 7.402, 17.244], [1.109, 1.07, 19.151], [1.234, 0.246, 16.941], [5.018, 1.224, 22.809], [8.511, 6.477, 22.804], [3.258, 8.871, 24.82], [4.447, 4.165, 14.743], [2.733, 7.877, 20.293], [3.302, 3.875, 17.499], [4.97, 0.938, 20.486], [1.511, 2.476, 24.395], [8.728, 7.583, 20.663], [5.01, 7.724, 24.393], [6.273, 2.42, 20.743], [6.93, 3.816, 18.826], [10.263, 5.061, 23.287], [3.261, 6.428, 24.762], [1.515, 6.472, 22.804], [10.259, 8.872, 24.817], [3.261, 10.309, 23.292], [5.162, 4.118, 20.448], [6.76, 6.431, 24.761], [6.761, 8.873, 24.819], [8.512, 1.23, 22.809], [1.555, 6.263, 20.72], [1.513, 3.943, 23.0], [0.251, 7.808, 20.201], [3.262, 3.622, 24.817], [3.262, 5.061, 23.287], [8.51, 7.727, 24.388], [5.012, 2.477, 24.391], [3.263, 1.18, 24.761], [8.672, 4.2, 20.159], [1.507, 1.223, 22.812], [9.638, 0.83, 16.658], [3.7, 2.626, 20.18], [6.761, 10.315, 23.294], [9.625, 2.903, 16.637], [10.318, 10.309, 21.184], [6.704, 10.419, 21.259], [8.511, 2.477, 24.395], [1.932, 5.42, 15.874], [8.746, 6.182, 19.239], [6.765, 1.182, 24.769], [3.196, 10.356, 21.141], [1.967, 7.504, 17.399], [3.243, 5.967, 17.545], [7.971, 1.201, 18.77], [9.385, 2.526, 20.728], [2.633, 9.924, 18.251], [7.819, 3.385, 13.937], [0.004, 7.055, 17.535], [5.361, 1.642, 14.853], [2.611, 3.534, 15.403], [9.894, 3.642, 18.464], [3.048, 1.377, 13.544], [6.688, 9.805, 16.899], [1.169, 2.375, 16.875], [0.086, 9.302, 17.896], [10.388, 3.269, 14.694], [1.757, 3.04, 19.048], [4.825, 7.818, 20.748], [1.127, 9.848, 15.128], [9.312, 2.585, 12.668], [5.051, 9.557, 19.463], [6.752, 6.352, 17.806], [0.626, 8.435, 12.77], [8.524, 9.319, 19.647], [9.806, 5.513, 14.389], [4.688, 9.713, 17.355], [6.427, 5.129, 16.257]]}, "run_times": ["melt and quench of 2 cells with the learned potential PET-MAD, 64 runs (168 atoms): 2,114 to 5,692 s each on 4 vCPUs (AMD EPYC, Intel Xeon).", "r²SCAN relaxation, 128 runs (168 atoms): 595 to 18,327 s each on 16 vCPUs (AMD EPYC, Intel Xeon).", "HSE06 single point, 4 runs (168 atoms): 548 to 1,435 s each on 16 vCPUs (AMD EPYC, Intel Xeon)."]}